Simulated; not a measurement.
{"formula": "Ti6TaSn", "space_group": "Amm2", "property": "Mössbauer parameters", "of": {"nucleus": "119Sn"}, "method": {"name": "r²SCAN", "program": "dft", "known_error": "In our tests its isomer shifts missed 27 measured ones by 0.12 mm/s on average, and its splittings were typically a quarter off, and too large for tin(II)."}, "notes": ["The parameters are for atoms at rest. Velocities are for the γ ray of 23.87 keV. The splitting has the sign of eQVzz, for the excited level's tabulated quadrupole moment Q of −132 mb (Stone, IAEA, INDC(NDS)-0833, 2021).", "The hyperfine field rests on the calculated magnetic order, leaves out its orbital and dipolar parts, and isn't given as a value. At Sb in Pd₂MnSb it was 15% too large (Phys. Rev. C 13, OSTI 7362589).", "The isomer shift is against CaSnO₃ or SnO₂, from the density at the nucleus by a straight line that is fitted to the measured shifts of 27 sites. How well it ranks similar crystals hasn't been tested.", "Spin–orbit coupling is left out, which can move the gradients at and beside Ta and Sn. In our tests it moved some heavy elements' by next to nothing, and Bi's in Bi₂Se₃ by over half.", "The gradients are those of the magnetic state, whose order, uneven filling of the orbitals or slight distortion can give a site a gradient or an asymmetry that the structure's symmetry forbids.", "Where the asymmetry is near 1, the signs and Vzz's axis say little."], "caution": "The crystal's structure or ground state is in some doubt; see the notes after the results.", "values": {"sites": {"Sn": {"isomer_shift_mm_per_s": 1.51, "quadrupole_splitting_mm_per_s": 0.13, "Vzz_1e21_V_per_m2": -1.34, "asymmetry": 0.93, "Vzz_axis": "along a", "contact_hyperfine_field_T": null}}}, "structure": {"cell": {"a": 4.719, "b": 6.017, "c": 10.008}, "sites": [["Ti", "2a", 0, 0, 0], ["Ti", "2b", 0.5, 0, 0.3136], ["Ti", "4d", 0, 0.2458, 0.2467], ["Ti", "4e", 0.5, 0.2467, 0.5614], ["Ta", "2a", 0, 0, 0.4904], ["Sn", "2b", 0.5, 0, 0.8154]], "relaxed_in": "r²SCAN", "starting_structure": "a calculated one from the Alexandria database"}, "ground_state": {"method": "r²SCAN", "program": "dft", "energy_above_hull_meV_per_atom": 104, "magnetic_order": "antiferromagnetic", "kind_of_order_is_decided_in_this_method": false}, "notes_on_the_results": {"notes": ["At Sn the calculation gives a contact hyperfine field of size 0.2 T.", "By Löwdin's projections, Sn's valence shell holds 1.36 s and 3.39 p electrons, of which the p orbital along the axis of Vzz holds 1.15 electrons, and the two across it 1.12 each on average. These counts move charge from anions to cations, so they compare only between sites with like neighbours, and to about 0.03 electron. In our tests an imbalance of under 0.2 electron followed the gradient poorly. In a few test crystals an s electron was worth about +3.6 mm/s of shift, and a p electron −0.4.", "The remaining notes are on the crystal's structure and ground state.", "The magnetic order is undecided, since the lowest states are too close to rank with confidence. DFT often gives a metal weak moments that the real one lacks, so this one's may not be real."]}, "run_times": {"this_property": ["r²SCAN single point with electric field gradients, 2 runs (16 atoms, spin-polarised): 3.8 min (324 k-points) and 7.5 min (700 k-points) on 16 vCPUs (AMD EPYC).", "r²SCAN single point (16 atoms, 336 k-points, spin-polarised): 6.8 min on 16 vCPUs (AMD EPYC).", "Together these used 4.8 vCPU-hours."]}}